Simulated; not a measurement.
{"formula": "Sr2YWO6", "space_group": "C2/m", "property": "band gap and magnetic moments under pressure", "method": {"name": "r²SCAN+U (U = 3 eV on W), from cells of slightly less and more volume with the shape and atoms relaxed, at 0 K", "program": "dft", "known_error": "In our tests of r²SCAN on nine mostly stiff crystals without moments, the gap's dE/d ln V was on average 1.0 eV from the measured one and its dE/dP 7 meV per GPa, though a soft crystal's error per GPa can be many times that, and those tests say nothing of a magnet's slopes."}, "notes": ["The slopes leave out spin–orbit coupling, which can change them.", "The remaining notes are on the crystal's structure and ground state.", "The gap in r²SCAN+U may be too narrow, but a U on Mo or W can also open a gap in a crystal that is really a metal.", "The magnetic orders were compared without spin–orbit coupling, which is strong on W, and can change which is lowest.", "r²SCAN+U can choose the wrong magnetic order, or give one to a crystal that really has none.", "A U can give moments to a compound with one d electron that really has none, as it does the metal SrVO₃, and VO₂, whose ions really pair."], "caution": "Some of these results are doubtful; see the notes after them.", "values": {"gap_slope_with_pressure_meV_per_GPa": -8.3, "gap_slope_with_log_volume_eV": 1.23, "least_direct_gap_slope_with_log_volume_eV": 0.94, "log_moment_slope_with_log_volume": 0.23, "hydrostatic_bulk_modulus_GPa": 148}, "structure": {"cell": {"a": 9.971, "b": 5.873, "c": 5.891, "beta": 125.62}, "sites": [["Sr", "4i", 0.2477, 0, 0.7315], ["Y", "2a", 0, 0, 0], ["W", "2d", 0, 0.5, 0.5], ["O", "4i", 0.2721, 0, 0.1854], ["O", "8j", 0.0491, 0.2604, 0.3126]], "relaxed_in": "r²SCAN+U (U = 3 eV on W)", "starting_structure": "a calculated one from the Alexandria database"}, "ground_state": {"method": "r²SCAN+U", "program": "dft", "energy_above_hull_meV_per_atom": 17, "band_gap_eV": 1.33, "band_gap_with_spin_orbit_eV": 1.31, "magnetic_order": "antiferromagnetic"}, "notes_on_the_results": {"notes": ["With 2% less and more volume (steps of 0.02 in ln V), and the shape and atoms relaxed, in the same magnetic order, the pressure changes by +3.09 and −2.83 GPa, which is a bulk modulus of 148 GPa. Each 1% of volume changes a by 0.32%, b by 0.38% and c by 0.25%, and the angles too.", "The r²SCAN+U gap changes by −24 meV when squeezed and by +25 meV when stretched, so dE/d ln V is 1.23 eV and dE/dP is −8.3 meV per GPa.", "The least direct gap changes by −18 meV when squeezed and by +19 meV when stretched, so its dE/d ln V is 0.94 eV and its dE/dP is −6.4 meV per GPa.", "The integral of the spin density's size, which is 0.11 μB per atom, changes by −0.46% when squeezed and by +0.48% when stretched, so d ln m/d ln V is 0.23.", "A slope of under 1 eV in the volume is within the method's error, so even its sign is unsure.", "The remaining notes are on the crystal's structure and ground state.", "The lowest calculated mixture of competing phases rests on the fitted energy of W, with which that metal's compounds are usually off by 0.1 eV for each of its atoms, and seldom by over 0.3. Alloys and other metal-rich compounds of W are left out in r²SCAN+U, and one of them might lower the mixture."]}, "run_times": {"this_property": ["r²SCAN+U relaxation in a fixed cell, 9 runs (20 atoms, 150 k-points, spin-polarised): from 56 s (2 steps) to 2.7 min (6 steps) on 16 vCPUs, summing to 17 min.", "r²SCAN+U single point with band energies, 3 runs (20 atoms, 150 k-points, bands at 37 k-points, spin-polarised): 36 to 40 s each on 16 vCPUs (AMD EPYC), summing to 1.9 min.", "Together these used 4.9 vCPU-hours."]}}